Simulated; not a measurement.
{"formula": "GeO", "space_group": "Pca2_1", "property": "quasiparticle band gap", "method": {"name": "G₀W₀ from r²SCAN, without phonons or spin–orbit coupling, but for the values that name the coupling", "program": "dft", "known_error": "In our tests on 25 oxides such as SnO₂, CaO and LaAlO₃, G₀W₀ from r²SCAN missed 12 measured band gaps by 0.4 eV on average, either way, and lay 0.3 above 13 edges of absorption."}, "notes": ["For the gap with spin–orbit coupling, each band edge is moved as the coupling moves it in r²SCAN.", "Excitons absorb light below this gap: by some tens of meV in a covalent semiconductor, by up to several tenths of an eV in an oxide, and by 1 to 4 eV where molecular ions or separate groups, such as NO₂⁻ or VO₄³⁻, hold them.", "The DFT code gives the quasiparticle levels, and our own scripts extrapolate them in plane waves and k-points and interpolate them onto a denser mesh of k-points.", "Coordinates of k are in the reciprocal axes of the conventional cell."], "values": {"band_gap_eV": 3.33, "gap_type": "indirect, but nearly direct", "valence_top_at": "Γ", "conduction_bottom_at": "near k = (0, 0.15, 0)", "least_direct_gap_eV": 3.4, "least_direct_gap_at": "Γ", "numerical_error_eV": 0.07, "quasiparticle_weight_at_valence_top": 0.78, "quasiparticle_weight_at_conduction_bottom": 0.8, "gap_between_the_same_states_in_r²SCAN_eV": 2.22, "gap_between_the_same_states_with_bare_exchange_eV": 8.3, "band_gap_with_spin_orbit_eV": 3.32, "least_direct_gap_with_spin_orbit_eV": 3.39}, "structure": {"cell": {"a": 5.054, "b": 5.268, "c": 4.739}, "sites": [["Ge", "4a", 0.0372, 0.22, 0], ["O", "4a", 0.1232, 0.0951, 0.369]], "relaxed_in": "r²SCAN+rVV10", "starting_structure": "a guess, made by putting other elements into another crystal's structure, and relaxing or resizing it with learned potentials"}, "ground_state": {"method": "r²SCAN+rVV10", "program": "dft", "energy_above_hull_meV_per_atom": 170, "band_gap_eV": 2.18, "magnetic_order": "none"}, "notes_on_the_results": {"notes": ["G₀W₀ starts from r²SCAN without rVV10, whose gap on this structure is 2.22 eV.", "At their nearest, the two edges' k-points lie 0.18 Å⁻¹ apart.", "On 54 k-points, with the screening and the empty bands cut off at 100 eV, G₀W₀'s gap is an unconverged 2.97 eV. Extrapolating the mesh, from 16 and 54 points, changes that by −0.01 eV. Extrapolating the basis, by runs with harder PAW files and cutoffs of up to 260 eV on a coarser mesh, and by a remainder that is fitted to higher cutoffs in small cells, changes it by +0.36 eV. An edge lies between the mesh's points, where the correction is interpolated. The numerical error is about ±0.07 eV, mostly from the basis.", "Spin–orbit coupling changes r²SCAN's gap by under 0.02 eV."]}, "run_times": {"this_property": ["G₀W₀@r²SCAN quasiparticle energies with their ground state, 6 runs (8 atoms): from 8 s (4 k-points, 327 bands, 100 eV screening cutoff) to 48 s (4 k-points, 1,241 bands, 260 eV screening cutoff) on 4 vCPUs (AMD EPYC), summing to 2.5 min.", "r²SCAN+rVV10 single point with band energies, 2 runs (8 atoms, 96 k-points): 8 s (bands at 2 k-points) and 10 s (bands at 15 k-points) on 4 vCPUs (AMD EPYC).", "r²SCAN single point, 2 runs (8 atoms): 8 s (96 k-points) and 16 s (300 k-points) on 4 vCPUs (AMD EPYC).", "r²SCAN single point with band energies, 2 runs (8 atoms, 96 k-points): 10 s (bands at 21 k-points) and 19 s (bands at 114 k-points) on 4 vCPUs (AMD EPYC).", "r²SCAN+SOC single point with band energies (8 atoms, 96 k-points, with a search for the band edges over many further k-points): 11 s on 16 vCPUs (AMD EPYC).", "r²SCAN single point with band energies (8 atoms, 96 k-points, bands at 1 k-point): 7 s on 4 vCPUs (AMD EPYC).", "Together these used 18 vCPU-minutes."]}}